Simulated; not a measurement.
{"formula": "K2(OH)Br", "space_group": "P2_1/m", "property": "point defect", "of": {"defect": "S on Br's site"}, "method": {"name": "r²SCAN supercell at one k-point, searched from several starting structures in PBEsol, corrected for its size, and set against HSE06's band edges", "program": "VASP 6.6.1, with our DFT code for the band edges and the permittivity, and pydefect 0.10.1 for the correction", "known_error": "Twenty-four acceptors' levels were 0.26 eV from measured ones on average, and mostly too deep; formation energies were 0.5 eV off for Schottky and Frenkel pairs, nearly all in halides, and a like calculation of neutral oxygen vacancies was 0.8 eV off."}, "notes": ["Charges from +3 to −1 were calculated, in a supercell of 50 atoms whose images lie 10.0 Å apart. There, at one mean-value k-point, away from Γ, VASP relaxed 17 defect structures with PBEsol, and then, with r²SCAN, the best at each charge that the defect held. A relaxation stops, often at its first step in the second functional, once it is predicted to gain under 4 meV more in the first or 8 meV in the second, and that gain is counted. One that runs out of steps may have up to 50 meV left. The size correction (after Kumagai and Oba) uses a static permittivity of 5.4 to 6.2 by axis.", "Only the nearest neighbours are listed, so longer bonds may be left out.", "The remaining notes are on the crystal's structure and ground state.", "The gap in r²SCAN is typically 20 to 30% too narrow, by our tests."], "caution": "Some of these results are doubtful; see the notes after them.", "structure": {"cell": {"a": 6.71, "b": 4.248, "c": 8.47, "beta": 108.15}, "sites": [["K", "2e", 0.205, 0.25, 0.3818], ["K", "2e", 0.2098, 0.25, 0.966], ["O", "2e", 0.8135, 0.25, 0.8281], ["H", "2e", 0.6622, 0.25, 0.7887], ["Br", "2e", 0.6784, 0.25, 0.3]], "relaxed_in": "r²SCAN", "starting_structure": "a calculated one from the Materials Project"}, "values": {"stable_charges": null, "transition_levels": null, "formation_energy_with_fermi_level_at_valence_band_top_eV": null, "formation_energy_with_fermi_level_in_mid_gap_eV": null}, "ground_state": {"method": "r²SCAN", "program": "our DFT code", "energy_above_hull_meV_per_atom": 3, "magnetic_order": "none"}, "notes_on_the_results": {"notes": ["The band edges are HSE06's, by our DFT code, 5.2 eV apart. Aligned by the mean electrostatic potential, HSE06's valence-band top lies 0.74 eV below r²SCAN's, and its conduction-band bottom 0.17 eV above r²SCAN's, whose gap is 4.26 eV with the supercell's settings. Unless it is said below, a deep level stays put while those edges move, so its depth changes by that edge's shift.", "The defect's levels aren't settled, since at a charge of +3 a run didn't finish or didn't settle.", "The study goes on without counting those runs of the defect, so none of the numbers below is settled. As the Fermi level rises through the gap, the defect's charge goes from +3 to +2, then 0, then −1. (+3/+2) lies 0.75 eV above the valence-band top and 4.42 eV below the conduction-band bottom. (+2/0) lies 1.15 eV above the valence-band top and 4.02 eV below the conduction-band bottom. It takes more than one electron at once (negative U), and there the charge +1 lies 0.36 eV higher. (0/−1) lies 2.43 eV above the valence-band top and 2.74 eV below the conduction-band bottom. A missing state could only deepen the acceptor level.", "At a charge of −1, it has 2 H at 2.76 Å and 7 K at 3.16 to 3.31 Å, where Br had 2 H at 3.04 Å and 7 K at 3.33 to 3.51 Å. At a charge of 0, with one unpaired electron and 87% of the atoms' spin on one S, it has 2 H at 2.91 to 2.99 Å and 7 K at 3.32 to 3.42 Å, where Br had 2 H at 3.04 Å and 7 K at 3.33 to 3.51 Å. At a charge of +2, with one unpaired electron and 93% of the atoms' spin on one S and one O, it has 1 O at 1.71 Å, 2 H at 2.21 to 2.55 Å and 4 K at 3.19 to 3.51 Å, where Br had 2 H at 3.04 Å and 7 K at 3.33 to 3.51 Å (of which 3 K are now 3.65 to 4.20 Å away), and lies 0.7 Å off the site, and one O atom has moved 1.7 Å towards the defect's site. At a charge of +3, it has 2 O at 1.67 Å, 2 H at 2.18 to 2.21 Å and 2 K at 3.29 to 3.40 Å, where Br had 2 H at 3.04 Å and 7 K at 3.33 to 3.51 Å (of which 5 K are now 3.56 to 4.22 Å away), and lies 0.5 Å off the site, and 2 O atoms have moved 1.7 Å towards the defect's site.", "Formation energy, not settled: 1.50 eV with the Fermi level in mid-gap (−1.39 eV at the valence-band top and −1.09 eV at the conduction-band bottom), under the conditions of growth that favour the defect most, with chemical potentials, counted from the elements at 0 K, of −1.84 eV for S and −3.00 eV for Br, in equilibrium with H₂ gas at 1000 K and 1 bar, solid KBr from the Materials Project, solid KOH from the Materials Project, solid K₂S from the Materials Project and solid K₂SO₄ from the Materials Project. Where the energy is below zero, the defect would form until it had moved the Fermi level. These energies put the crystal 3 meV per atom above its competing phases of other formulas, which is within the functional's error, so it is taken as level with them, which narrows the chemical potentials' range or fixes them.", "At a charge of 0 the defect can capture an electron from the conduction-band bottom, which frees 2.74 eV. Its luminescence isn't settled, since its levels aren't, so these numbers are only for information. The atoms then move, by 5.1 amu^½ Å in mass-weighted distance, and give 0.83 eV to phonons, so the emission peaks at 1.91 eV. Of that relaxation, 0.45 eV is the correction for the cell's size, mostly for the ions' polarisation beyond it. The motion and its forces are only those within the cell. By the forces that set off that motion, the phonons' mean energy is 38 meV, and so the Huang–Rhys factor is 22. That makes the band 0.42 eV wide at half its height in the cold, and 0.53 eV at 300 K. The two states' parabolas cross 1.1 eV up, which is the classical barrier to capture without light. Any error in HSE06's gap passes into these energies.", "At a charge of +3 at least one starting structure didn't settle, or rearranged the whole cell, and is left out."]}, "run_times": {"this_property": ["Our DFT code, r²SCAN single point (10 atoms, 36 k-points): 10 s on 4 vCPUs (Intel Xeon).", "Our DFT code, HSE06 single point with band energies (10 atoms, 30 k-points, bands at 3 k-points): 43 s on 16 vCPUs (Intel Xeon).", "Our DFT code, r²SCAN single point with band energies (10 atoms, 96 k-points, bands at 4 k-points): 13 s on 4 vCPUs (Intel Xeon).", "Our DFT code, r²SCAN DFPT Γ-point phonons, permittivity and Born charges with their ground state (10 atoms, 36 k-points, further k-points of its own for the field's response): 19 s on 16 vCPUs (AMD EPYC).", "pydefect, finite-size charge corrections, 18 runs: 2 to 3 s each on 4 vCPUs, summing to 38 s.", "Its runs, timed or not, include those on the perfect crystal, and any on an element, but not those behind its hull of competing phases."]}}